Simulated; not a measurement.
{"formula": "Li4NiV3(PO4)4", "space_group": "Pm", "property": "orbital make-up of the electronic states", "method": {"name": "r²SCAN+U (U = 2.4 eV on Ni and 1 eV on V), with Löwdin's projections of the states", "program": "our DFT code", "known_error": "In our tests on eleven compounds of Cr to Ni, VASP's U, which acts on other orbitals than our DFT code's, gave the d states 1 to 9 points more of the valence edge, in one made the lowest empty state another band's, and moved the d states' centre up by up to 0.4 eV and the anion's p down by up to 0.6 in the five where those were compared, while another choice of orbitals often changes a share by 10 to 60% of itself."}, "notes": ["Our DFT code projects the states on free atoms' orbitals, made orthogonal by Löwdin's method, and our own script averages over energy, so counts and shares are approximate.", "A shell's centre is the mean energy of the middle 80% of its filled states, over all its element's atoms, and its marks are the means around their 10% and 90% points. Its count includes its share of the bonds, so a formally empty shell has one too.", "What a shell has below the lowest energy that is counted, as in the 2s bands of N, O and F, is left out, so its count can be short.", "Energies are from the valence-band top, and states are counted down to −12 eV. A shell may have gaps between its marks, so its centre is a mean and needn't be a level. Weight in a distant band can pull a mark far out, and the centre too.", "The U lowers the filled states of the shell that it acts on and raises the empty ones, so these figures depend on its size.", "The shares of the highest filled and the lowest empty state are means over any states that are degenerate with them. Those within 0.3 eV can differ, since a flatter band nearby can outweigh that state.", "The rest of the states lies in shells that aren't named, such as most elements' outer s, or in no orbital, as between the atoms. Most metals' empty p shells aren't projected on, so their neighbours' counts and shares take in part of that weight.", "The remaining notes are on the crystal's structure and ground state.", "In our tests on oxides, the gap in r²SCAN with a U missed measured ones by 0.5 eV on average, and was about as often too wide as too narrow.", "r²SCAN+U can choose the wrong magnetic order, or give one to a crystal that really has none."], "caution": "The crystal's structure or ground state is in some doubt; see the notes after the results.", "values": {"filled_shells": {"Ni 3d": {"electrons_per_atom": 8.2, "centre_eV": -4.98, "lower_mark_eV": -7.6, "upper_mark_eV": -3.4}, "V 3d": {"electrons_per_atom": 3.5, "centre_eV": -0.86, "lower_mark_eV": -6.1, "upper_mark_eV": -0.1}, "P 3p": {"electrons_per_atom": 1.1, "centre_eV": -8.23, "lower_mark_eV": -9.0, "upper_mark_eV": -6.1}, "O 2p": {"electrons_per_atom": 5.1, "centre_eV": -5.95, "lower_mark_eV": -9.1, "upper_mark_eV": -3.8}}, "shares_within_0.3_eV_of_the_valence_band_top_percent": {"V 3d": 90, "O 2p": 8, "the rest": 1}, "shares_within_0.3_eV_of_the_conduction_band_bottom_percent": {"Ni 3d": 85, "O 2p": 8, "V 3d": 2, "P 3p": 1, "the rest": 4}, "shares_of_the_highest_filled_state_percent": {"V 3d": 87, "O 2p": 11, "Ni 3d": 1, "the rest": 1}, "shares_of_the_lowest_empty_state_percent": {"Ni 3d": 86, "O 2p": 7, "V 3d": 2, "P 3p": 1, "the rest": 4}, "other_spins_edge_below_the_valence_band_top_eV": 0.04, "other_spins_edge_above_the_conduction_band_bottom_eV": 1.66, "top_and_bottom_have_opposite_spins": false}, "structure": {"cell": {"a": 4.693, "b": 5.969, "c": 10.26, "beta": 90.07}, "sites": [["Li", "2c", 0, 0.2494, 0], ["Li", "2c", 0.4984, 0.2503, 0.5067], ["Ni", "1a", 0.0187, 0, 0.7288], ["V", "1a", 0.4815, 0, 0.2313], ["V", "1b", 0.5187, 0.5, 0.7769], ["V", "1b", 0.9793, 0.5, 0.2785], ["P", "1a", 0.5885, 0, 0.9089], ["P", "1a", 0.9124, 0, 0.4179], ["P", "1b", 0.0842, 0.5, 0.5967], ["P", "1b", 0.4098, 0.5, 0.0939], ["O", "1a", 0.2365, 0, 0.412], ["O", "1a", 0.2638, 0, 0.9017], ["O", "1a", 0.7047, 0, 0.0493], ["O", "1a", 0.7932, 0, 0.5577], ["O", "1b", 0.2091, 0.5, 0.458], ["O", "1b", 0.2886, 0.5, 0.9546], ["O", "1b", 0.734, 0.5, 0.0985], ["O", "1b", 0.76, 0.5, 0.5986], ["O", "2c", 0.2195, 0.2935, 0.6676], ["O", "2c", 0.2719, 0.2949, 0.1641], ["O", "2c", 0.7298, 0.204, 0.8392], ["O", "2c", 0.7732, 0.2044, 0.3473]], "relaxed_in": "r²SCAN+U (U = 2.4 eV on Ni and 1 eV on V)", "starting_structure": "a calculated one from the Materials Project"}, "ground_state": {"method": "r²SCAN+U", "program": "our DFT code", "energy_above_hull_meV_per_atom": 32, "magnetic_order": "ferrimagnetic", "kind_of_order_is_decided_in_this_method": false}, "notes_on_the_results": {"notes": ["The remaining notes are on the crystal's structure and ground state.", "The lowest calculated mixture of competing phases rests on the fitted energy of Ni, with which that metal's compounds are usually off by 0.1 eV for each of its atoms, and seldom by over 0.3. Alloys and other metal-rich compounds of Ni are left out in r²SCAN+U, and one of them might lower the mixture.", "The magnetic order is undecided, since the lowest states are too close to rank with confidence."]}, "run_times": {"this_property": ["Our DFT code, r²SCAN+U single point with density of states (28 atoms, 90 k-points, 720-point k-mesh for the density of states, spin-polarised): 6.8 min on 16 vCPUs (Intel Xeon)."]}}